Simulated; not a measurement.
{"formula": "Rb4I3Br", "space_group": "Cmmm", "property": "relaxed structure and formation energy", "method": {"name": "r²SCAN+rVV10", "program": "our DFT code"}, "notes": ["A learned potential took the relaxation's first steps, and DFT finished it. No distortion of lower symmetry was looked for, except any that an order of spins or orbitals brings, so the crystal may be unstable against one.", "The values with spin–orbit coupling rest on a further run, with no atom moved. All the others leave it out. In our tests on six compounds, our DFT code and VASP differed by 0.01 eV per atom on average in the coupling's effect on the formation energy.", "The hull is built from a list of measured and predicted phases of these elements, in the same method. Most of those were relaxed by a learned potential and then loosely by DFT, which in a few left the potential's cell as it was.", "A label such as Rb1 counts that element's sites, in the structure's order.", "The formation energy is relative to bcc Rb, solid I₂ and solid Br₂.", "Our list of phases has no other structure of this formula, so none was compared.", "The gap of a halide in r²SCAN+rVV10 is typically 25 to 35% too narrow, by our tests.", "With spin–orbit coupling a gap in r²SCAN+rVV10 is usually too narrow, so it needn't be nearer the real one than the gap without."], "values": {"formation_energy_eV_per_atom": -1.772, "energy_above_hull_meV_per_atom": 7, "cohesive_energy_eV_per_atom": 2.92, "band_gap_eV": 4.35, "gap_is_direct": true, "least_direct_gap_eV": 4.35, "density_g_per_cm3": 3.58, "volume_Å3_per_atom": 46.53, "magnetic_order": "none", "formation_energy_with_spin_orbit_eV_per_atom": -1.761, "band_gap_with_spin_orbit_eV": 4.07, "least_direct_gap_with_spin_orbit_eV": 4.07, "dimensions_of_bonding": 3, "is_polar": false, "nearest_neighbours_Å": {"Rb–Br": 3.51, "Rb–I": 3.6}, "neighbours": {"Rb1": "2 Br at 3.51 Å and 4 I (2 at 3.60 and 2 at 3.68 Å) [RbBr₂I₄ octahedron]", "Rb2": "1 Br at 3.51 Å and 5 I (4 at 3.60 and 1 at 3.69 Å) [RbBrI₅ octahedron]", "I1": "6 Rb (4 at 3.68 and 2 at 3.69 Å)", "I2": "6 Rb at 3.60 Å", "Br": "6 Rb at 3.51 Å"}, "lowest_mixture_of_other_formulas": [{"formula": "RbI", "space_group": "Fm-3m", "share_of_atoms": 0.75, "formation_energy_eV_per_atom": -1.71, "structure_is_from": "the Materials Project"}, {"formula": "RbBr", "space_group": "Pm-3m", "share_of_atoms": 0.25, "formation_energy_eV_per_atom": -1.985, "structure_is_from": "the Materials Project"}], "energy_above_that_mixture_meV_per_atom": 7}, "structure": {"cell": {"a": 10.177, "b": 14.387, "c": 5.085}, "sites": [["Rb", "4g", 0.2383, 0, 0], ["Rb", "4j", 0, 0.2438, 0.5], ["I", "2c", 0.5, 0, 0.5], ["I", "4e", 0.25, 0.25, 0], ["Br", "2d", 0, 0, 0.5]], "relaxed_in": "r²SCAN+rVV10", "before_relaxation": {"source": "a calculated one from the Alexandria database", "space_group": "Cmmm", "cell": {"a": 10.473, "b": 14.717, "c": 5.171}, "sites": [["Rb", "4g", 0.2379, 0, 0], ["Rb", "4j", 0, 0.2436, 0.5], ["I", "2c", 0.5, 0, 0.5], ["I", "4e", 0.25, 0.25, 0], ["Br", "2d", 0, 0, 0.5]]}}, "notes_on_the_results": {"notes": ["The RbBr in the mixture lies 3 meV per atom below its usual form, which is in space group Fm-3m (COD 9009737).", "The relaxed crystal is itself among the listed phases, one from Alexandria.", "No moments survive from a start with parallel spins.", "The band gap is direct, at Γ."], "on_the_method": {"known_error": "On compounds with a large volume per atom in our tests, it missed measured formation enthalpies by 0.06 eV per atom and volumes by 1.7% on average. Its competing phases and elements may have used any of our builds. Put on one zero, their energies agreed within 0.13 meV per atom in nine of ten, but about one magnetic run in fifty ended in another state."}}, "run_times": {"relaxation_and_ground_state": ["The learned potential PET-MAD, first guess at the structure, which DFT may not use (8 atoms): 8 s on 4 vCPUs (AMD EPYC).", "Our DFT code, r²SCAN+rVV10 single point, 2 runs (8 atoms): 8 s (16 k-points) and 12 s (32 k-points, spin-polarised) on 4 vCPUs (Intel Xeon).", "Our DFT code, r²SCAN+rVV10 relaxation (8 atoms, 32 k-points, 5 steps): 25 s on 4 vCPUs (Intel Xeon).", "Our DFT code, r²SCAN+rVV10 relaxation (8 atoms, 120 k-points, 2 steps): 4 s on 16 vCPUs (AMD EPYC).", "Our DFT code, r²SCAN+rVV10 single point with band energies, 2 runs (8 atoms, 32 k-points): 9 s (bands at 4 k-points) and 22 s (bands at 33 k-points) on 4 vCPUs (Intel Xeon).", "Our DFT code, r²SCAN+rVV10+SOC single point with band energies, 2 runs (8 atoms, 16 k-points): 6 s (bands at 9 k-points) and 12 s (with a search for the band edges over many further k-points) on 16 vCPUs (Intel Xeon).", "Together these used 11 vCPU-minutes."]}}